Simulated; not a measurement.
{"series": "Ions by the loss of X from CFIX2, in the gas", "what_changes": "the ligand X", "about": "These values are gathered from the members' own records, and the series may have further members that aren't given here. A pair of members is compared in the methods that have both. The methods disagree on it if two put it in opposite orders, each by more than any stated margin, and it's otherwise too close to tell if one is within that margin. Signs are counted likewise. A percentage is null where the mean size is within the margin. Agreement between methods doesn't show that they're right.", "quantities": [{"quantity": "the threshold at 0 K of dissociative attachment, with the electron on what is lost, in eV", "methods_and_checks": ["A threshold is the least energy that an electron has to bring for the parts at rest, with no barrier or resonance calculated, and a negative one means that the step gives out energy. Single points in PySCF, in a triple-zeta basis with diffuse functions (quadruple zeta for CCSD(T)), on ωB97X-D3(BJ) structures, with a shared spin–orbit shift and, unless the value is vertical, zero-point energy. A member may never have been made. Each ion has the lowest form that any start reached. Other isomers weren't searched for, and may lie lower. Thresholds of attachment aren't checked against measurements."], "members": [{"member": "e⁻ + CH2FI → CHFI + H⁻ (X = H)", "ωB97M-V": 3.44, "PBE0-D3(BJ)": 3.45, "r²SCAN-D4": 3.29, "B2GP-PLYP-D3(BJ)": 3.61, "CCSD(T)": 3.48}, {"member": "e⁻ + CFCl2I → CFClI + Cl⁻ (X = Cl)", "ωB97M-V": -0.39, "PBE0-D3(BJ)": -0.47, "r²SCAN-D4": -0.59, "B2GP-PLYP-D3(BJ)": -0.45, "CCSD(T)": -0.39}, {"member": "e⁻ + CFBr2I → CFBrI + Br⁻ (X = Br)", "ωB97M-V": -0.78, "PBE0-D3(BJ)": -0.86, "r²SCAN-D4": -0.99, "B2GP-PLYP-D3(BJ)": -0.79, "CCSD(T)": -0.8}], "agreement": {"margin": 0.05, "all methods": {"on_each_member's_sign": {"agree": 3, "disagree": 0}, "on_each_pair's_order": {"agree": 3, "disagree": 0}}, "PBE0-D3(BJ) against ωB97M-V": {"on_each_member's_sign": {"agree": 3, "disagree": 0}, "on_each_pair's_order": {"agree": 3, "disagree": 0}, "mean_difference": -0.05, "mean_absolute_difference_as_percent_of_the_mean_size": 3.7, "mean_absolute_difference_in_changes_between_members_as_percent_of_their_mean_size": 2.1}, "r²SCAN-D4 against ωB97M-V": {"on_each_member's_sign": {"agree": 3, "disagree": 0}, "on_each_pair's_order": {"agree": 3, "disagree": 0}, "mean_difference": -0.187, "mean_absolute_difference_as_percent_of_the_mean_size": 12.1, "mean_absolute_difference_in_changes_between_members_as_percent_of_their_mean_size": 1.4}, "B2GP-PLYP-D3(BJ) against ωB97M-V": {"on_each_member's_sign": {"agree": 3, "disagree": 0}, "on_each_pair's_order": {"agree": 3, "disagree": 0}, "mean_difference": 0.0333, "mean_absolute_difference_as_percent_of_the_mean_size": 5.2, "mean_absolute_difference_in_changes_between_members_as_percent_of_their_mean_size": 5.5}, "CCSD(T) against ωB97M-V": {"on_each_member's_sign": {"agree": 3, "disagree": 0}, "on_each_pair's_order": {"agree": 3, "disagree": 0}, "mean_difference": 0.00667, "mean_absolute_difference_as_percent_of_the_mean_size": 1.3, "mean_absolute_difference_in_changes_between_members_as_percent_of_their_mean_size": 1.4}}}, {"quantity": "the threshold at 0 K of dissociative ionisation, in eV", "methods_and_checks": ["A threshold is the least energy that an electron has to bring for the parts at rest, with no barrier or resonance calculated, and a negative one means that the step gives out energy. Single points in PySCF, in a triple-zeta basis with diffuse functions (quadruple zeta for CCSD(T)), on ωB97X-D3(BJ) structures, with a shared spin–orbit shift and, unless the value is vertical, zero-point energy. A member may never have been made. Each ion has the lowest form that any start reached. Other isomers weren't searched for, and may lie lower. The check that follows covers only the members that are marked as within it. On 16 measured thresholds of dissociative ionisation (of halomethanes, three hydrides and three carbonyls), ωB97M-V is off by a mean of 0.25 eV (2.1%), which passes the limit of 3% that was set beforehand, as do its trends."], "members": [{"member": "e⁻ + CH2FI → CHFI⁺ + H + 2 e⁻ (X = H)", "note": "It's within the check.", "ωB97M-V": 12.27, "PBE0-D3(BJ)": 12.2, "r²SCAN-D4": 12.15, "B2GP-PLYP-D3(BJ)": 12.19, "CCSD(T)": 12.26}, {"member": "e⁻ + CFCl2I → CFClI⁺ + Cl + 2 e⁻ (X = Cl)", "note": "It's within the check.", "ωB97M-V": 11.03, "PBE0-D3(BJ)": 10.99, "r²SCAN-D4": 10.91, "B2GP-PLYP-D3(BJ)": 10.91, "CCSD(T)": 11.02}, {"member": "e⁻ + CFBr2I → CFBrI⁺ + Br + 2 e⁻ (X = Br)", "note": "It's within the check.", "ωB97M-V": 10.23, "PBE0-D3(BJ)": 10.25, "r²SCAN-D4": 10.18, "B2GP-PLYP-D3(BJ)": 10.21, "CCSD(T)": 10.28}], "agreement": {"margin": 0.05, "all methods": {"on_each_member's_sign": {"agree": 3, "disagree": 0}, "on_each_pair's_order": {"agree": 3, "disagree": 0}}, "PBE0-D3(BJ) against ωB97M-V": {"on_each_member's_sign": {"agree": 3, "disagree": 0}, "on_each_pair's_order": {"agree": 3, "disagree": 0}, "mean_difference": -0.03, "mean_absolute_difference_as_percent_of_the_mean_size": 0.4, "mean_absolute_difference_in_changes_between_members_as_percent_of_their_mean_size": 4.4}, "r²SCAN-D4 against ωB97M-V": {"on_each_member's_sign": {"agree": 3, "disagree": 0}, "on_each_pair's_order": {"agree": 3, "disagree": 0}, "mean_difference": -0.0967, "mean_absolute_difference_as_percent_of_the_mean_size": 0.9, "mean_absolute_difference_in_changes_between_members_as_percent_of_their_mean_size": 3.4}, "B2GP-PLYP-D3(BJ) against ωB97M-V": {"on_each_member's_sign": {"agree": 3, "disagree": 0}, "on_each_pair's_order": {"agree": 3, "disagree": 0}, "mean_difference": -0.0733, "mean_absolute_difference_as_percent_of_the_mean_size": 0.7, "mean_absolute_difference_in_changes_between_members_as_percent_of_their_mean_size": 4.9}, "CCSD(T) against ωB97M-V": {"on_each_member's_sign": {"agree": 3, "disagree": 0}, "on_each_pair's_order": {"agree": 3, "disagree": 0}, "mean_difference": 0.01, "mean_absolute_difference_as_percent_of_the_mean_size": 0.2, "mean_absolute_difference_in_changes_between_members_as_percent_of_their_mean_size": 2.9}}}, {"quantity": "the threshold at 0 K of dissociative attachment, with the electron on what remains, in eV", "methods_and_checks": ["A threshold is the least energy that an electron has to bring for the parts at rest, with no barrier or resonance calculated, and a negative one means that the step gives out energy. Single points in PySCF, in a triple-zeta basis with diffuse functions (quadruple zeta for CCSD(T)), on ωB97X-D3(BJ) structures, with a shared spin–orbit shift and, unless the value is vertical, zero-point energy. A member may never have been made. Each ion has the lowest form that any start reached. Other isomers weren't searched for, and may lie lower. Thresholds of attachment aren't checked against measurements."], "members": [{"member": "e⁻ + CH2FI → CHFI⁻ + H (X = H)", "ωB97M-V": 2.61, "PBE0-D3(BJ)": 2.64, "r²SCAN-D4": 2.56, "B2GP-PLYP-D3(BJ)": 2.65, "CCSD(T)": 2.63}, {"member": "e⁻ + CFCl2I → CFClI⁻ + Cl (X = Cl)", "ωB97M-V": 0.89, "PBE0-D3(BJ)": 0.91, "r²SCAN-D4": 0.73, "B2GP-PLYP-D3(BJ)": 0.84, "CCSD(T)": 0.8}, {"member": "e⁻ + CFBr2I → CFBrI⁻ + Br (X = Br)", "ωB97M-V": 0.04, "PBE0-D3(BJ)": 0.13, "r²SCAN-D4": -0.05, "B2GP-PLYP-D3(BJ)": 0.1, "CCSD(T)": 0.01}], "agreement": {"margin": 0.05, "all methods": {"on_each_member's_sign": {"agree": 2, "disagree": 0, "too_close_to_tell": 1}, "on_each_pair's_order": {"agree": 3, "disagree": 0}}, "PBE0-D3(BJ) against ωB97M-V": {"on_each_member's_sign": {"agree": 2, "disagree": 0, "too_close_to_tell": 1}, "on_each_pair's_order": {"agree": 3, "disagree": 0}, "mean_difference": 0.0467, "mean_absolute_difference_as_percent_of_the_mean_size": 4.0, "mean_absolute_difference_in_changes_between_members_as_percent_of_their_mean_size": 2.7}, "r²SCAN-D4 against ωB97M-V": {"on_each_member's_sign": {"agree": 2, "disagree": 0, "too_close_to_tell": 1}, "on_each_pair's_order": {"agree": 3, "disagree": 0}, "mean_difference": -0.1, "mean_absolute_difference_as_percent_of_the_mean_size": 8.5, "mean_absolute_difference_in_changes_between_members_as_percent_of_their_mean_size": 4.3}, "B2GP-PLYP-D3(BJ) against ωB97M-V": {"on_each_member's_sign": {"agree": 2, "disagree": 0, "too_close_to_tell": 1}, "on_each_pair's_order": {"agree": 3, "disagree": 0}, "mean_difference": 0.0167, "mean_absolute_difference_as_percent_of_the_mean_size": 4.2, "mean_absolute_difference_in_changes_between_members_as_percent_of_their_mean_size": 4.3}, "CCSD(T) against ωB97M-V": {"on_each_member's_sign": {"agree": 2, "disagree": 0, "too_close_to_tell": 1}, "on_each_pair's_order": {"agree": 3, "disagree": 0}, "mean_difference": -0.0333, "mean_absolute_difference_as_percent_of_the_mean_size": 4.0, "mean_absolute_difference_in_changes_between_members_as_percent_of_their_mean_size": 4.3}}}]}